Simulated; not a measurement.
{"formula": "Co2MnFe3(PO4)6", "space_group": "R3", "property": "magnetic ground state among collinear orders", "method": {"name": "r²SCAN+U (U = 2.3 eV on Co, 1.7 eV on Mn and 2.5 eV on Fe)", "program": "dft", "known_error": "On oxides and halides with a U in our tests, it told rightly whether a magnet has a net moment or is an antiferromagnet in 158 of 184, missed measured ordered moments by 0.3 μB on average, and gave an order to 10 of 11 that really have none. Its competing phases and elements may have used any of our builds. Put on one zero, their energies agreed within 0.13 meV per atom in nine of ten, but about one magnetic run in fifty ended in another state."}, "notes": ["The moments are spins alone, and a site's is that within a sphere whose radius is about 0.4 of its atom's shortest bond.", "A label such as Co1 counts that element's sites, in the structure's order.", "In our tests on oxides, the gap in r²SCAN with a U missed measured ones by 0.5 eV on average, and was about as often too wide as too narrow."], "caution": "Some of these results are doubtful; see the notes after them.", "values": {"magnetic_order": "ferrimagnetic", "kind_of_order_is_decided_in_this_method": false, "net_moment_μB_per_formula_unit": 5.0, "magnetisation_T": 0.14, "site_moments_μB": {"Co1": 3.05, "Co2": 2.68, "Mn": 2.52, "Fe1": -3.99, "Fe2": 4.0, "Fe3": -3.95, "O1": 0.04, "O2": 0.08, "O3": -0.07, "O4": 0.07, "O5": -0.09, "O6": 0.03, "O7": 0.04}, "list_of_orders": [{"order": "spins opposed in none of the Co2–Fe2 pairs at 2.91 Å, all of the Co1–Fe3 pairs at 2.95 Å, none of the Fe1–Fe2 pairs at 4.36 Å and none of the Fe3–Mn pairs at 4.37 Å", "energy_meV_per_magnetic_atom": -1.8}, {"order": "Co opposed to Mn and Fe (spins opposed in all of the Co2–Fe2 pairs at 2.91 Å, all of the Co1–Fe3 pairs at 2.95 Å, none of the Fe1–Fe2 pairs at 4.36 Å and none of the Fe3–Mn pairs at 4.37 Å)", "energy_meV_per_magnetic_atom": -1.2}, {"order": "parallel spins", "energy_meV_per_magnetic_atom": 0}, {"order": "Co and Mn opposed to Fe (spins opposed in all of the Co2–Fe2 pairs at 2.91 Å, all of the Co1–Fe3 pairs at 2.95 Å, none of the Fe1–Fe2 pairs at 4.36 Å and all of the Fe3–Mn pairs at 4.37 Å)", "energy_meV_per_magnetic_atom": 0.6}, {"order": "Co and Fe opposed to Mn (spins opposed in none of the Co2–Fe2 pairs at 2.91 Å, none of the Co1–Fe3 pairs at 2.95 Å, none of the Fe1–Fe2 pairs at 4.36 Å and all of the Fe3–Mn pairs at 4.37 Å)", "energy_meV_per_magnetic_atom": 1.6}, {"order": "the ground state's order (spins opposed in none of the Co2–Fe2 pairs at 2.91 Å, all of the Co1–Fe3 pairs at 2.95 Å, all of the Fe1–Fe2 pairs at 4.36 Å and all of the Fe3–Mn pairs at 4.37 Å)", "energy_meV_per_magnetic_atom": 5.5}]}, "structure": {"cell": {"a": 8.514, "c": 20.249}, "sites": [["Co", "3a", 0, 0, -0.0013], ["Co", "3a", 0, 0, 0.4979], ["Mn", "3a", 0, 0, 0.6407], ["Fe", "3a", 0, 0, 0.1449], ["Fe", "3a", 0, 0, 0.3565], ["Fe", "3a", 0, 0, 0.8537], ["P", "9b", 0.0016, 0.2981, 0.2518], ["P", "9b", 0.0037, 0.7099, 0.7473], ["O", "9b", 0.012, 0.1778, 0.927], ["O", "9b", 0.0091, 0.2032, 0.3131], ["O", "9b", 0.0239, 0.817, 0.8092], ["O", "9b", 0.0176, 0.8299, 0.4242], ["O", "9b", 0.1322, 0.4671, 0.8556], ["O", "9b", 0.1476, 0.6727, 0.3521], ["O", "9b", 0.1723, 0.6869, 0.7357], ["O", "9b", 0.1693, 0.4934, 0.2435]], "relaxed_in": "r²SCAN+U (U = 2.3 eV on Co, 1.7 eV on Mn and 2.5 eV on Fe)", "starting_structure": "a calculated one from the Materials Project"}, "ground_state": {"method": "r²SCAN+U", "program": "dft", "energy_above_hull_meV_per_atom": 41}, "notes_on_the_results": {"notes": ["By their coarse meshes of k-points, the list's energies can be several meV off.", "The magnetic order is undecided, since the runs disagree on how the lowest states rank. One of them has a net moment of 17.0 μB per formula unit, and the values are for another. Spins are parallel out to 2.89 Å, and opposed in all of the Co1–Fe3 pairs at 2.94 Å and in all of the Co1–Fe1 pairs at 2.96 Å.", "This is the lowest state found from 54 collinear starts. The list's distances and energies, per Co or Mn or Fe atom, are from rougher runs with fewer k-points, on the structure relaxed from parallel spins. With the two compared states relaxed and with the full k-points, this state lies 16.6 meV per Co or Mn or Fe atom below parallel spins. The order that is lowest in the list has no final run to set against this one, so the pattern of the opposed spins is in doubt. The list leaves out further states, from +0.4 up.", "This order ends lower than in the list, after a relaxation that strains the crystal by up to 1.0% and shifts atoms by up to 0.09 Å.", "The electrons with a U may settle in several states, and this is the lowest that a search found in this cell. The orbitals with a U have less symmetry than the starting structure, and the atoms were free to follow. A run that starts from free atoms' orbitals, with high parallel spins, ends instead in a metal. That lies 28 meV per atom above the lowest state that a search of the orbitals finds, with both on a starting guess that a learned potential had relaxed and DFT hadn't."]}}